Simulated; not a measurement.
{"material": "amorphous SiO₂/largely crystalline HfO₂ with an oxide layer of 75% Sn and 25% Al", "family": "dipole layers between amorphous silica and largely crystalline hafnia", "design": {"dopant": "Sn", "codopant": "Al", "share": 25}, "added_cations_1e14_per_cm2": {"Al": 1.81, "Sn": 5.44}, "method": "Learned potentials made this structure. NEP89 quenched the two films, and PET-MAD relaxed them, and then, with every mass set to 25 u, melted the middle of the stack at 5000 K, held it at 3200 K for 4.5 ps, cooled it to 1400 K in 9 ps and then to 100 K, and relaxed it. r²SCAN at 500 eV (PAW, Γ point, dipole correction) then relaxed it for up to 12 steps, towards 0.12 eV/Å. Atoms tagged 0 stayed where the potentials put them, and those tagged 2 moved as one body. The undoped stacks' and crystalline oxides' values were calculated beforehand in the DFT code, with the same PAW files. A threshold shift is the vacuum step of a blank, which is the same stack with a layer of HfO₂, less this stack's.", "check_against_measurements": "This method missed its check: for six elements, differences between mean shifts were 0.32 V off, where 0.25 was allowed and predicting no change gives 0.44. That supports a large change's direction, and not its size. The other quantities are unchecked. Measured with Al alone, in other stacks: +40 mV for each 10¹⁴/cm² (Suarez-Segovia et al., IEEE Electron Device Letters), and +0.12 V for 0.56 nm of its oxide (Zheng et al., IEEE Transactions on Electron Devices, 2022). No measured shift was compared for Sn.", "limits": "There is no silicon channel, gate metal or fixed charge, and the layer was put at the interface by hand. The potentials have no explicit long-range electrostatics. PET-MAD's energies favour large dipoles more than r²SCAN's do, so it probably exaggerates differences between layers. The slab's free faces can set its gap. The melt's height is fixed by an assumed volume for each oxide, which the added thickness mostly repeats.", "note": "This is one small glass. Its step scatters from glass to glass by 0.6 to 1.2 V, depending on the layer, so only the mean of many is a prediction. A state's shares are as the DFT code divides it among the atoms, and another division would give other shares.", "zero_of_the_shifts": "The blank only adds HfO₂ to HfO₂, which should shift nothing, yet its vacuum step lies 0.26 ± 0.05 V from that of the stack with no layer, for an unknown cause. So the zero of these shifts is unsure by about that much, and those from the blank were mostly more negative than the measured ones.", "threshold_shift_of_all_cells_V": {"mean": 0.015, "standard_error": 0.067, "cells": 117, "mean_from_the_stack_with_no_layer": 0.282}, "r2SCAN": {"vacuum_step_hafnia_less_silica_eV": -1.012, "slab_gap_eV": 1.825, "highest_filled_state_shares": {"Si": 0.01, "O": 0.94, "Hf": 0.05, "Sn": 0.0, "Al": 0.0}, "lowest_empty_state_shares": {"Si": 0.02, "O": 0.57, "Hf": 0.04, "Sn": 0.36, "Al": 0.0}, "threshold_shift_V": 0.391, "largest_force_left_eV_per_angstrom": 0.483, "dopants": {"Al": {"effective_coordination_number": 4.42, "oxygen_bond_angstrom": 1.796, "share_of_its_oxygens_on_Si": 0.22, "share_of_its_oxygens_on_Hf": 1.0}, "Sn": {"effective_coordination_number": 4.78, "oxygen_bond_angstrom": 2.035, "share_of_its_oxygens_on_Si": 0.33, "share_of_its_oxygens_on_Hf": 0.62}}, "Si_O_Si_bridges": 40, "oxygens_on_one_Si": 16, "O_O_bonds": 0}, "structure_from_the_learned_potentials": {"cell_angstrom": [10.5, 10.5, 29.0], "elements": "Si O O Si Si O O O O Si O O O Si O Si O Si O O O O Si O Si Si Si Si O O Si O O O Si Si Si Si O O O O Si O O O Si O O O O O O O O Si O O O O O O O O O Si O Si O Si O Si O O O Hf O O Hf O Hf Hf Hf O O Hf Hf O Hf O O O Hf O Hf O O O O O Hf Hf O O Hf O Hf O O O O O O Hf Hf O O Hf O O O O O Hf O Hf O O O Hf O Hf O O O Hf Hf O O Hf O O O O O Sn O Al O O O O O O Sn O O O Sn Al O O O Sn Sn O Sn", "tags": "01111010111010101101110001110011001101001000010100111111110111100010000121221121212121122221121111212221221111211112212212112222221221121211212111111111111111111111111", "positions_angstrom": [[6.169, 8.598, 8.396], [9.22, 3.904, 12.035], [9.68, 3.198, 9.515], [9.972, 9.927, 10.808], [6.193, 5.009, 14.305], [3.147, 6.063, 6.637], [2.134, 4.875, 11.122], [7.966, 6.501, 5.893], [5.514, 8.138, 9.785], [5.003, 9.253, 13.194], [3.629, 9.451, 12.378], [3.481, 0.656, 8.056], [6.379, 4.193, 12.872], [1.668, 5.991, 7.327], [6.208, 8.741, 12.238], [1.436, 3.488, 6.028], [0.936, 10.221, 11.419], [9.971, 2.745, 12.843], [7.749, 8.847, 8.587], [1.392, 2.033, 16.587], [4.992, 1.306, 10.062], [1.485, 7.391, 11.279], [9.06, 3.06, 6.373], [9.16, 4.525, 7.018], [2.323, 1.757, 8.244], [9.218, 4.386, 10.504], [6.3, 4.717, 11.324], [1.352, 6.122, 10.353], [2.502, 4.258, 5.015], [5.231, 5.897, 5.237], [8.783, 7.854, 9.314], [7.636, 4.718, 10.373], [0.892, 1.212, 8.766], [1.892, 6.64, 8.807], [6.386, 7.647, 11.067], [4.407, 5.8, 20.0], [6.396, 6.218, 6.381], [3.718, 6.902, 14.56], [6.425, 4.864, 7.318], [9.197, 1.808, 7.407], [9.602, 1.08, 20.233], [5.918, 7.503, 7.236], [6.14, 3.351, 6.741], [2.119, 2.193, 6.692], [5.834, 2.175, 7.81], [3.018, 2.848, 9.255], [3.899, 4.96, 5.664], [2.273, 7.214, 13.886], [10.445, 3.09, 5.433], [4.702, 3.563, 5.992], [2.313, 4.192, 13.781], [3.494, 2.708, 11.858], [10.288, 5.596, 10.291], [8.069, 9.039, 15.094], [5.769, 6.237, 11.515], [4.191, 2.689, 10.409], [5.239, 3.91, 10.409], [9.269, 0.656, 9.965], [7.493, 2.953, 5.858], [9.248, 1.348, 12.943], [7.923, 7.371, 10.614], [10.072, 8.689, 9.744], [9.033, 4.818, 16.651], [9.209, 6.753, 8.225], [0.376, 6.528, 6.406], [5.028, 0.92, 8.475], [9.057, 9.404, 12.054], [9.854, 1.72, 8.889], [5.696, 10.062, 7.975], [9.309, 6.097, 6.776], [1.32, 4.409, 7.388], [2.24, 3.655, 12.238], [7.453, 10.153, 22.168], [5.61, 1.565, 19.862], [2.199, 2.417, 23.933], [5.703, 3.789, 22.458], [4.606, 5.586, 14.252], [1.167, 7.342, 18.095], [3.955, 6.372, 23.561], [2.597, 9.944, 16.155], [2.202, 3.787, 22.46], [1.255, 8.23, 16.382], [9.202, 9.039, 22.46], [4.73, 8.133, 14.354], [5.705, 5.227, 23.984], [7.776, 1.974, 19.802], [0.205, 9.945, 19.644], [7.451, 7.627, 21.976], [0.455, 6.374, 23.561], [0.45, 7.626, 21.976], [9.202, 7.668, 23.934], [6.026, 9.048, 20.153], [5.567, 10.351, 18.741], [5.704, 10.477, 23.983], [10.065, 2.982, 16.303], [3.757, 0.887, 18.033], [6.055, 6.57, 16.448], [9.029, 3.592, 20.432], [2.2, 7.667, 23.936], [0.942, 2.682, 12.165], [2.202, 9.038, 22.462], [7.454, 6.374, 23.56], [3.947, 7.626, 21.977], [3.945, 3.584, 17.531], [0.453, 1.124, 23.558], [0.452, 10.151, 22.17], [0.424, 2.719, 19.84], [5.735, 6.481, 20.595], [2.292, 3.348, 20.369], [7.458, 6.07, 14.322], [0.449, 2.375, 21.974], [1.715, 8.866, 20.311], [1.524, 1.128, 19.166], [5.857, 4.645, 17.542], [7.47, 7.478, 19.849], [9.202, 10.477, 23.984], [3.946, 2.375, 21.975], [8.921, 4.77, 18.68], [0.454, 4.903, 22.171], [2.203, 10.476, 23.984], [0.483, 4.715, 19.116], [5.7, 2.418, 23.929], [4.782, 9.02, 17.427], [0.942, 6.625, 19.893], [2.205, 5.226, 23.985], [3.953, 1.124, 23.559], [9.2, 2.418, 23.93], [3.953, 4.902, 22.17], [5.7, 7.668, 23.932], [9.203, 3.789, 22.458], [7.175, 3.383, 18.468], [7.453, 1.125, 23.557], [3.952, 10.151, 22.17], [0.512, 9.838, 17.58], [1.154, 4.528, 16.069], [5.702, 9.039, 22.46], [3.84, 2.556, 19.385], [7.448, 2.378, 21.973], [9.18, 1.002, 15.764], [9.322, 10.106, 13.86], [9.204, 5.227, 23.984], [9.14, 8.903, 20.336], [7.454, 4.904, 22.168], [2.811, 6.05, 20.238], [7.243, 5.909, 18.536], [8.031, 10.22, 16.782], [9.294, 6.42, 19.883], [1.946, 0.566, 17.465], [10.11, 7.259, 15.739], [7.988, 8.326, 17.646], [9.59, 2.644, 18.21], [4.936, 4.194, 19.9], [7.637, 0.296, 18.69], [3.217, 7.034, 16.137], [1.788, 8.823, 12.567], [4.505, 6.125, 18.371], [0.634, 9.369, 14.173], [6.182, 4.079, 15.641], [2.763, 3.375, 15.785], [4.652, 7.352, 17.156], [10.032, 3.35, 14.337], [3.858, 1.983, 15.053], [5.434, 0.002, 14.096], [8.049, 7.041, 15.981], [0.404, 5.499, 14.281], [6.178, 0.549, 16.774], [4.449, 0.257, 15.812]]}, "structure_after_r2SCAN": {"cell_angstrom": [10.5, 10.5, 29.0], "elements": "Si O O Si Si O O O O Si O O O Si O Si O Si O O O O Si O Si Si Si Si O O Si O O O Si Si Si Si O O O O Si O O O Si O O O O O O O O Si O O O O O O O O O Si O Si O Si O Si O O O Hf O O Hf O Hf Hf Hf O O Hf Hf O Hf O O O Hf O Hf O O O O O Hf Hf O O Hf O Hf O O O O O O Hf Hf O O Hf O O O O O Hf O Hf O O O Hf O Hf O O O Hf Hf O O Hf O O O O O Sn O Al O O O O O O Sn O O O Sn Al O O O Sn Sn O Sn", "tags": "01111010111010101101110001110011001101001000010100111111110111100010000121221121212121122221121111212221221111211112212212112222221221121211212111111111111111111111111", "positions_angstrom": [[6.169, 8.598, 8.396], [9.243, 4.0, 12.078], [9.677, 3.182, 9.548], [10.078, 9.941, 10.763], [6.492, 4.906, 14.398], [3.147, 6.063, 6.637], [2.253, 4.883, 10.911], [7.966, 6.501, 5.893], [5.541, 8.063, 9.77], [5.196, 9.144, 13.149], [3.789, 9.42, 12.395], [3.481, 0.656, 8.056], [6.47, 4.171, 12.912], [1.668, 5.991, 7.327], [6.367, 8.793, 12.109], [1.436, 3.488, 6.028], [1.096, 10.216, 11.282], [10.129, 2.978, 12.903], [7.749, 8.847, 8.587], [1.881, 1.999, 16.455], [5.022, 1.285, 10.066], [1.472, 7.273, 11.436], [9.06, 3.06, 6.373], [9.16, 4.525, 7.018], [2.323, 1.757, 8.244], [9.236, 4.396, 10.511], [6.351, 4.702, 11.367], [1.371, 6.126, 10.31], [2.502, 4.258, 5.015], [5.231, 5.897, 5.237], [8.801, 7.865, 9.293], [7.659, 4.717, 10.381], [0.892, 1.212, 8.766], [1.892, 6.64, 8.807], [6.458, 7.607, 11.032], [4.888, 5.816, 20.046], [6.396, 6.218, 6.381], [4.0, 6.748, 14.65], [6.425, 4.864, 7.318], [9.197, 1.808, 7.407], [10.137, 1.173, 20.156], [5.918, 7.503, 7.236], [6.14, 3.351, 6.741], [2.119, 2.193, 6.692], [5.834, 2.175, 7.81], [3.062, 2.839, 9.243], [3.899, 4.96, 5.664], [2.466, 6.992, 14.065], [10.445, 3.09, 5.433], [4.702, 3.563, 5.992], [2.426, 4.381, 13.542], [3.526, 2.705, 11.831], [10.322, 5.588, 10.281], [8.594, 8.992, 15.102], [5.828, 6.229, 11.57], [4.244, 2.68, 10.388], [5.288, 3.9, 10.449], [9.301, 0.648, 9.977], [7.493, 2.953, 5.858], [9.525, 1.569, 13.278], [7.998, 7.348, 10.607], [10.109, 8.678, 9.736], [9.54, 4.93, 16.589], [9.209, 6.753, 8.225], [0.376, 6.528, 6.406], [5.028, 0.92, 8.475], [9.258, 9.529, 12.111], [9.854, 1.72, 8.889], [5.696, 10.062, 7.975], [9.309, 6.097, 6.776], [1.32, 4.409, 7.388], [2.309, 3.732, 12.06], [7.99, 10.22, 22.123], [6.146, 1.534, 19.879], [2.736, 2.485, 23.888], [6.24, 3.856, 22.413], [4.785, 5.314, 14.61], [1.496, 7.387, 17.998], [4.492, 6.44, 23.516], [3.051, 9.929, 16.169], [2.74, 3.855, 22.415], [1.716, 8.322, 16.356], [9.739, 9.106, 22.416], [5.005, 7.813, 14.056], [6.243, 5.295, 23.939], [8.288, 1.991, 19.845], [0.711, 10.017, 19.635], [7.989, 7.694, 21.931], [0.992, 6.442, 23.516], [0.987, 7.694, 21.931], [9.74, 7.736, 23.889], [6.557, 9.052, 20.094], [6.12, 10.364, 18.725], [6.242, 10.545, 23.938], [10.522, 2.835, 16.236], [4.272, 0.89, 17.98], [6.483, 6.535, 16.437], [9.559, 3.626, 20.369], [2.737, 7.735, 23.891], [0.99, 2.801, 12.057], [2.739, 9.106, 22.417], [7.992, 6.441, 23.515], [4.485, 7.694, 21.932], [4.474, 3.552, 17.633], [0.99, 1.192, 23.513], [0.99, 10.219, 22.125], [0.975, 2.822, 19.821], [6.261, 6.477, 20.564], [2.827, 3.43, 20.346], [7.733, 5.989, 14.287], [0.986, 2.443, 21.929], [2.232, 8.904, 20.212], [2.076, 1.22, 19.12], [6.364, 4.63, 17.637], [7.979, 7.467, 19.852], [9.74, 10.544, 23.939], [4.484, 2.443, 21.93], [9.475, 4.828, 18.655], [0.992, 4.97, 22.126], [2.741, 10.544, 23.94], [1.014, 4.805, 19.105], [6.237, 2.486, 23.884], [5.336, 9.037, 17.365], [1.432, 6.725, 19.898], [2.743, 5.293, 23.94], [4.49, 1.192, 23.514], [9.737, 2.486, 23.885], [4.49, 4.97, 22.125], [6.238, 7.736, 23.887], [9.74, 3.857, 22.413], [7.74, 3.387, 18.486], [7.991, 1.193, 23.512], [4.489, 10.219, 22.126], [0.953, 9.913, 17.543], [1.841, 4.525, 16.162], [6.24, 9.107, 22.414], [4.357, 2.51, 19.504], [7.986, 2.446, 21.928], [9.66, 0.994, 15.843], [9.671, 10.185, 13.889], [9.741, 5.295, 23.939], [9.686, 8.946, 20.273], [7.991, 4.972, 22.123], [3.289, 6.114, 20.226], [7.763, 5.927, 18.486], [8.536, 10.117, 16.817], [9.789, 6.435, 19.907], [2.43, 0.589, 17.454], [10.625, 7.074, 15.374], [8.586, 8.215, 17.581], [10.229, 2.782, 18.104], [5.448, 4.193, 19.898], [8.175, 0.289, 18.682], [3.643, 7.174, 16.206], [1.951, 8.862, 12.448], [4.984, 6.123, 18.394], [1.002, 9.416, 14.128], [6.655, 3.988, 15.726], [3.413, 3.334, 15.936], [5.136, 7.357, 17.194], [10.417, 3.806, 14.317], [4.384, 1.964, 15.041], [5.688, -0.216, 14.141], [8.493, 6.841, 15.968], [1.091, 5.488, 14.623], [6.74, 0.536, 16.719], [4.936, 0.232, 15.901]]}, "run_times": ["melt and quench of 2 cells with the learned potential PET-MAD, 64 runs (167 atoms): 3,048 to 6,376 s each on 4 vCPUs (AMD EPYC, Intel Xeon).", "r²SCAN relaxation, 128 runs (167 atoms): 121 to 1,069 s each on 16 vCPUs (AMD EPYC, Intel Xeon).", "HSE06 single point, 2 runs (167 atoms): 649 to 962 s each on 16 vCPUs (Intel Xeon)."]}